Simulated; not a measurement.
{"material": "amorphous Si₂₉Te₃₉S₃₂", "family": "selector and phase-change alloys", "design": {"base": "Te", "second": "Si", "second_percent": 29, "third": "S", "third_percent": 32, "fourth": null, "fourth_percent": 0}, "nominal_atomic_percent": {"S": 32.0, "Si": 29.0, "Te": 39.0}, "method": "One cell of this glass, which learned potentials quenched from the melt and DFT then relaxed. One cell's values scatter about the glass's. The melts were cooled under a load, which was chosen to bring six trial glasses near their measured densities. So fast a quench leaves more disorder than a real glass has, and the composition may really crystallise or unmix. VASP then calculated the cells in r²SCAN+rVV10 at one k-point, without spin. A learned potential proposes how the ions follow a strain or a field, and directions in which it slides are pinned. That can leave one cell's modulus a fifth too high. The moduli are Voigt's averages, an upper bound. Neighbours are counted within 0.4 Å of the sum of their covalent radii but not across four-membered rings, and their means are over the atoms. The mean bond length averages each kind of bond's median. The formation energy is from the elements' crystals and molecules, with no correction. The electrons' responses are plain r²SCAN's. The spectrum is of independent electrons on a finer mesh, with the empty bands raised by HSE06's shift. Tauc's line is fitted where α is 100,000 to 400,000 per cm. The index is at 1550 nm, from that spectrum alone. The index leaves out the defects' absorption, below the Tauc gap or under 0.25 eV in r²SCAN. A nearly gapless cell's index can be a fifth from the others'.", "check_against_measurements": {"summary": "Against measurements on chalcogenide films and glasses, this method's mean error, and its root-mean-square error in a change, were: density 3% low and 4% (32 cases, and 1 with no value); Young's modulus 14% low and 20% (32 cases); index 7% high and 11% (18 cases); dielectric constant κ 4% high and 24% (8 cases, and 2 with no value); Tauc gap 22% low and 29% (27 cases). Over amorphous materials of all sorts, they were 1% high and 2% for 50 bond lengths, and 1% high and 13% for 53 coordination numbers. Between like materials the Tauc gap did no better than predicting no change. There were too few cases to judge dielectric constant κ. No formation energy or thermal conductivity was compared.", "properties": {"density": {"bar": "met", "least_change_taken_as_resolved": "10%"}, "Young's modulus": {"bar": "missed, with an error in a change of 20%, against a bar of 13% and 44% for predicting no change", "least_change_taken_as_resolved": "22%"}, "refractive index": {"bar": "missed, with an error in a change of 11%, against a bar of 3.5% and 22% for predicting no change", "least_change_taken_as_resolved": "13%"}, "mean bond length": {"bar": "missed, with an error in a change of 2.7% among films, against a bar of 2% and 22% for predicting no change", "least_change_taken_as_resolved": "4%"}, "mean coordination number": {"bar": "missed, with an error in a change of 13% (15% among films), against a bar of 10% and 69% for predicting no change", "least_change_taken_as_resolved": "17%"}}, "failed": {"Tauc gap, between like materials": "an error in a change of 29%, against a bar of 9% and 24% for predicting no change"}}, "atoms_in_the_cell": {"S": 32, "Si": 29, "Te": 39}, "density_g_per_cm3": 3.423, "youngs_modulus_gpa": 12.975, "mean_coordination": 2.58, "mean_bond_length_angstrom": 2.359, "formation_energy_ev_per_atom": -0.285, "refractive_index": 2.394, "tauc_gap_ev": 1.201, "bulk_modulus_gpa": 10.439, "shear_modulus_gpa": 5.018, "hse06_gap_between_levels_at_gamma_ev": 1.517, "failures": ["It gave no response to a field. The electrons didn't reach self-consistency."], "structure_from_the_learned_potential": {"cubic_cell_side_angstrom": 14.854, "positions_angstrom": {"S": [[6.752, 4.743, 8.086], [11.339, 13.894, 1.469], [1.165, 3.7, 8.02], [2.685, 11.816, 4.865], [6.343, 13.733, 14.161], [1.543, 3.045, 14.388], [4.297, 7.005, 7.494], [3.547, 1.996, 1.831], [4.73, 13.753, 11.358], [6.647, 3.403, 1.618], [4.748, 1.94, 13.313], [11.372, 1.067, 10.748], [6.41, 10.835, 11.965], [2.771, 14.4, 14.254], [12.912, 1.238, 13.898], [5.945, 6.278, 2.982], [14.679, 0.496, 9.677], [5.759, 12.288, 5.873], [8.341, 4.347, 4.634], [8.849, 11.792, 14.321], [1.213, 8.149, 7.205], [3.967, 5.251, 0.147], [3.187, 9.558, 9.725], [5.346, 11.97, 2.415], [9.757, 0.509, 13.693], [3.812, 0.134, 4.766], [7.696, 9.262, 1.919], [4.99, 9.222, 4.169], [1.421, 5.438, 4.639], [14.468, 3.319, 2.936], [13.51, 6.163, 8.687], [1.904, 7.332, 12.164]], "Si": [[5.567, 1.231, 5.279], [1.686, 9.275, 11.233], [6.496, 4.293, 3.562], [14.451, 2.991, 6.712], [5.671, 9.858, 2.227], [8.201, 5.72, 9.362], [11.603, 14.407, 14.261], [13.149, 1.964, 9.933], [14.226, 14.302, 7.855], [7.945, 10.131, 13.289], [10.761, 10.887, 13.888], [3.09, 1.611, 14.646], [2.707, 3.858, 1.191], [4.653, 14.671, 13.264], [4.682, 11.307, 4.326], [11.186, 1.816, 12.743], [2.702, 7.756, 8.665], [1.106, 4.813, 2.607], [0.252, 4.976, 9.509], [5.908, 5.322, 1.058], [6.575, 12.966, 12.157], [8.931, 2.284, 4.814], [2.088, 6.208, 10.319], [12.607, 12.206, 1.916], [14.388, 4.4, 4.819], [5.335, 5.992, 9.082], [14.275, 8.151, 8.379], [6.966, 8.627, 14.833], [3.832, 13.233, 5.992]], "Te": [[13.032, 12.248, 4.381], [3.096, 13.588, 8.331], [6.308, 0.958, 7.704], [12.615, 9.413, 7.02], [11.662, 9.962, 1.221], [9.294, 10.469, 8.704], [4.641, 3.553, 5.032], [3.917, 4.523, 10.536], [7.49, 6.259, 14.217], [12.336, 12.533, 12.796], [11.275, 2.282, 3.87], [8.484, 3.629, 10.764], [6.836, 7.615, 10.302], [13.329, 8.312, 4.592], [2.127, 11.21, 12.721], [8.563, 13.868, 10.902], [12.191, 2.987, 7.843], [10.093, 6.472, 7.866], [0.733, 12.214, 8.024], [10.028, 9.077, 12.28], [0.273, 10.174, 14.517], [7.649, 12.734, 8.579], [12.273, 5.782, 4.834], [14.13, 9.502, 10.499], [0.441, 6.993, 1.543], [9.017, 1.601, 7.276], [13.58, 6.058, 14.473], [9.086, 10.158, 5.996], [8.298, 7.513, 6.055], [11.882, 13.341, 8.106], [10.329, 4.189, 12.791], [4.497, 8.955, 0.242], [14.241, 3.63, 11.456], [0.066, 0.708, 5.789], [7.437, 0.596, 3.696], [0.21, 12.346, 1.353], [11.264, 6.048, 1.116], [10.515, 3.447, 1.389], [10.87, 13.646, 5.602]]}}, "structure_relaxed_by_dft": {"cubic_cell_side_angstrom": 14.899, "positions_angstrom": {"S": [[6.703, 4.725, 8.192], [11.332, 13.887, 1.403], [1.177, 3.821, 8.069], [2.649, 11.856, 4.934], [6.459, 13.773, 14.193], [1.594, 3.046, 14.369], [4.282, 7.06, 7.581], [3.53, 2.048, 1.844], [4.843, 13.849, 11.399], [6.693, 3.387, 1.59], [4.836, 1.945, 13.397], [11.383, 1.14, 10.702], [6.473, 10.876, 11.999], [2.889, 14.441, 14.354], [12.947, 1.179, 13.865], [6.027, 6.253, 2.969], [14.777, 0.669, 9.792], [5.8, 12.22, 5.757], [8.401, 4.313, 4.619], [8.93, 11.751, 14.39], [1.243, 8.284, 7.22], [3.992, 5.27, 0.157], [3.196, 9.597, 9.851], [5.167, 11.959, 2.335], [9.809, 0.395, 13.64], [3.843, 0.085, 4.748], [7.571, 9.291, 1.857], [4.813, 9.195, 4.044], [1.4, 5.529, 4.565], [14.519, 3.322, 2.943], [13.557, 6.269, 8.618], [1.738, 7.415, 12.23]], "Si": [[5.564, 1.206, 5.294], [1.618, 9.357, 11.291], [6.564, 4.264, 3.534], [14.532, 3.09, 6.748], [5.536, 9.867, 2.133], [8.238, 5.707, 9.357], [11.658, 14.391, 14.254], [13.169, 2.063, 9.964], [14.358, 14.476, 7.991], [8.006, 10.142, 13.304], [10.845, 10.865, 13.964], [3.155, 1.625, 14.69], [2.682, 3.884, 1.158], [4.758, 14.722, 13.331], [4.592, 11.285, 4.271], [11.206, 1.767, 12.739], [2.678, 7.842, 8.728], [1.051, 4.857, 2.55], [0.213, 5.099, 9.519], [5.933, 5.301, 1.052], [6.66, 13.006, 12.192], [8.935, 2.25, 4.919], [2.026, 6.312, 10.394], [12.666, 12.26, 1.912], [14.455, 4.437, 4.809], [5.349, 6.063, 9.151], [14.322, 8.252, 8.328], [6.935, 8.647, 14.793], [3.922, 13.225, 5.973]], "Te": [[13.243, 12.483, 4.329], [3.329, 13.577, 8.36], [6.237, 0.908, 7.734], [12.606, 9.424, 6.955], [11.778, 9.99, 1.248], [9.414, 10.509, 8.679], [4.675, 3.539, 4.998], [3.884, 4.667, 10.649], [7.432, 6.273, 14.174], [12.44, 12.481, 12.841], [11.317, 2.145, 4.051], [8.436, 3.686, 10.873], [6.935, 7.677, 10.251], [13.374, 8.319, 4.551], [2.108, 11.348, 12.717], [8.625, 13.861, 10.872], [12.246, 3.004, 7.822], [10.093, 6.321, 7.766], [0.841, 12.401, 8.14], [10.11, 9.037, 12.385], [0.989, 10.333, 0.145], [7.595, 12.639, 8.651], [12.323, 5.798, 4.8], [14.158, 9.61, 10.443], [0.206, 6.952, 1.389], [8.96, 1.503, 7.348], [13.149, 5.951, 14.635], [9.193, 10.13, 5.981], [8.29, 7.523, 6.059], [12.082, 13.332, 8.19], [10.232, 4.1, 12.973], [4.461, 8.995, 0.076], [14.139, 3.825, 11.467], [0.172, 0.793, 5.904], [7.458, 0.594, 3.735], [0.239, 12.604, 1.466], [10.91, 5.852, 1.299], [10.562, 3.154, 1.565], [11.044, 13.666, 5.698]]}}, "run_times": ["melt and quench on a learned NEP in LAMMPS, and an anneal on PET-MAD-S 1.6, 6 runs (100 atoms): 636 to 685 s each on 4 vCPUs (Intel Xeon).", "r²SCAN+rVV10 relaxation in VASP, 6 runs (100 atoms): 364 to 888 s each on 16 vCPUs (AMD EPYC, Intel Xeon).", "r²SCAN response to a field in VASP, 3 runs (100 atoms): 1,116 to 6,728 s each on 16 vCPUs (AMD EPYC, Intel Xeon).", "r²SCAN+rVV10 force constants in VASP, 2 runs (100 atoms): 586 to 594 s each on 16 vCPUs (Intel Xeon).", "r²SCAN+rVV10 elastic constants in VASP, 6 runs (100 atoms): 955 to 1,982 s each on 16 vCPUs (AMD EPYC, Intel Xeon).", "HSE06 levels in VASP, 4 runs (100 atoms): 148 to 274 s each on 16 vCPUs (AMD EPYC, Intel Xeon).", "r²SCAN optical spectrum in VASP, 4 runs (100 atoms): 477 to 952 s each on 16 vCPUs (AMD EPYC, Intel Xeon).", "r²SCAN response to a field in VASP, with no result: 6,300 s on 16 vCPUs (Intel Xeon)."]}